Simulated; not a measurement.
{"formula": "MnNi6Al", "space_group": "P4/mmm", "property": "magnetocrystalline anisotropy and orbital moments", "method": {"name": "r²SCAN with spin–orbit coupling, in the projected form, by second variation, summed by tetrahedra", "program": "dft", "known_error": "On 20 ferromagnetic metals in our tests, given their measured structures and orders, it had the measured easy direction for 16 and the anisotropy constant within a factor of two for 10, but another order can reverse its sign. r²SCAN has no unique form for spins that can tilt. On 60 random magnets with small cells, in the DFT code but with smearing, older PAW data and coarser k-meshes, the spin–orbit part in its multicollinear form, which we trust less, differed from the projected form's by a median of 21%, and had the other sign for 6. In the projected form, second variation came within 10% of self-consistent runs for 56 of the 58 of those that had both."}, "notes": ["The anisotropy is for 0 K, and includes the dipolar energy. We haven't tested the orbital moments against measurements.", "An element's sites are numbered as they come in the structure.", "The remaining notes are on the crystal's structure and ground state.", "r²SCAN can give a metal moments that are too large, or that the real one lacks, and can choose the wrong order."], "structure": {"cell": {"a": 3.544, "c": 7.05}, "sites": [["Mn", "1a", 0, 0, 0], ["Ni", "1c", 0.5, 0.5, 0], ["Ni", "1d", 0.5, 0.5, 0.5], ["Ni", "4i", 0, 0.5, 0.2519], ["Al", "1b", 0, 0, 0.5]], "relaxed_in": "r²SCAN", "starting_structure": "a calculated one from the Materials Project"}, "values": {"anisotropy_constant_MJ_per_m3": -0.13, "anisotropy_energy_meV_per_magnetic_atom": -0.012, "easy_plane_at_right_angles_to": "c", "direction_is_clear_of_the_k_point_error": true, "field_that_turns_it_out_of_the_plane_T": 0.38, "spin_magnetisation_T": 0.85, "orbital_moments_μB": {"spins along c": {"Mn": 0.013, "Ni1": 0.033, "Ni2": 0.021, "Ni3": 0.029}, "spins along a": {"Mn": 0.013, "Ni1": 0.034, "Ni2": 0.026, "Ni3": 0.026}}}, "measured": ["Measured on Mn0.5Al0.5Ni3 (alloy, Pm-3m): saturation moment per atom 0.465 μB (Spontaneous magnetisation extrapolated to 0 K)."], "ground_state": {"method": "r²SCAN", "program": "dft", "energy_above_hull_meV_per_atom": 8, "magnetic_order": "ferromagnetic"}, "notes_on_the_results": {"notes": ["Spin–orbit coupling is added to the collinear state by second variation. In r²SCAN the spin moments within atomic spheres are Mn 3.54, Ni1 0.68, Ni2 0.47, Ni3 0.56, Al −0.04 μB. The magnetic atoms are taken to be those of Mn, Ni1 and Ni3.", "The spins lie in the plane at right angles to c. Along c they cost 0.0120 meV per magnetic atom more, so K = −0.130 MJ/m³, to within about 0.015 from the k-points and how they are summed.", "In meV per magnetic atom, the energy along a less that along c is made of −0.0019 from spin–orbit coupling in second variation with smearing, +0.0014 from removing the smearing and −0.0115 from the dipolar fields between the atoms (without a sample's shape). Half the change in each element's spin–orbit energy is Mn +0.0023, Ni −0.0043, Al +0.0000. That splits what two elements cause together equally between them, and would add up to the first part if second order were exact. The shares leave out what removing the smearing adds, so they are at best a rough guide to which element causes the anisotropy.", "Orbital moments are means over a site's atoms, projected on orthogonalised (Löwdin) atomic orbitals, in second variation, and positive where parallel to the atom's spin.", "As a magnet it has no easy axis, and so no magnetic hardness.", "The dipolar part is summed over the spin density of the run without spin–orbit coupling. It leaves out each atom's field on itself, taking an atom to be all the points that lie nearest to it. With touching spheres as the atoms, it would be −0.0114 meV per magnetic atom, in place of −0.0115.", "In its projected form, r²SCAN sees the spin density only along the direction that is being tested, so a tilt of the spins away from that direction has no exchange field.", "The finest k-mesh has 3,456 points. The directions' energies are summed on it by tetrahedra, which have no smearing but converge more slowly with the k-mesh. The density, the spin and orbital moments and the elements' shares have a Gaussian smearing of 0.1 eV. The PAW data and the cutoff, of 528 eV, are the defaults of the DFT code."]}, "run_times": {"this_property": ["r²SCAN single point (8 atoms, 432 k-points, spin-polarised): 14 s on 4 vCPUs (Intel Xeon).", "NumPy and SciPy, dipolar sum over the spin density: 4 s on 4 vCPUs (Intel Xeon).", "r²SCAN single point with force-theorem magnetic anisotropy, continued from the converged state (8 atoms, 432 k-points, 3,456-point k-mesh for the non-self-consistent bands, spin-polarised): 1.8 min on 4 vCPUs (Intel Xeon).", "Together these used 8.4 vCPU-minutes."]}}